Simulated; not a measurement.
{"material": "amorphous SiO₂/largely crystalline HfO₂ with an oxide layer of 75% Sr and 25% Ti", "family": "dipole layers between amorphous silica and largely crystalline hafnia", "design": {"dopant": "Ti", "codopant": "Sr", "share": 75}, "added_cations_1e14_per_cm2": {"Sr": 5.44, "Ti": 1.81}, "method": "Learned potentials made this structure. NEP89 quenched the two films, and PET-MAD relaxed them, and then, with every mass set to 25 u, melted the middle of the stack at 5000 K, held it at 3200 K for 4.5 ps, cooled it to 1400 K in 9 ps and then to 100 K, and relaxed it. r²SCAN at 500 eV (PAW, Γ point, dipole correction) then relaxed it for up to 12 steps, towards 0.12 eV/Å. Atoms tagged 0 stayed where the potentials put them, and those tagged 2 moved as one body. The undoped stacks' and crystalline oxides' values were calculated beforehand in the DFT code, with the same PAW files. A threshold shift is the vacuum step of a blank, which is the same stack with a layer of HfO₂, less this stack's.", "check_against_measurements": "This method missed its check: for six elements, differences between mean shifts were 0.32 V off, where 0.25 was allowed and predicting no change gives 0.44. That supports a large change's direction, and not its size. The other quantities are unchecked. Measured with Sr alone, in other stacks: the most negative of five caps of unknown dose (Kirsch et al., Applied Physics Letters, 2008), whose shifts were 0.25 to 0.6 V in size (Sivasubramani et al., VLSI Symposium 2007). Measured with Ti alone, in other stacks: about +0.25 V for 1 nm of its oxide (Maeng et al., Applied Physics Letters 96, 082905, 2010).", "limits": "There is no silicon channel, gate metal or fixed charge, and the layer was put at the interface by hand. The potentials have no explicit long-range electrostatics. PET-MAD's energies favour large dipoles more than r²SCAN's do, so it probably exaggerates differences between layers. The slab's free faces can set its gap. The melt's height is fixed by an assumed volume for each oxide, which the added thickness mostly repeats.", "note": "This is one small glass. Its step scatters from glass to glass by 0.6 to 1.2 V, depending on the layer, so only the mean of many is a prediction. A state's shares are as the DFT code divides it among the atoms, and another division would give other shares.", "zero_of_the_shifts": "The blank only adds HfO₂ to HfO₂, which should shift nothing, yet its vacuum step lies 0.26 ± 0.05 V from that of the stack with no layer, for an unknown cause. So the zero of these shifts is unsure by about that much, and those from the blank were mostly more negative than the measured ones.", "threshold_shift_of_all_cells_V": {"mean": -0.927, "standard_error": 0.08, "cells": 128, "mean_from_the_stack_with_no_layer": -0.662}, "r2SCAN": {"vacuum_step_hafnia_less_silica_eV": -1.647, "slab_gap_eV": 2.875, "highest_filled_state_shares": {"O": 0.94, "Si": 0.05, "Hf": 0.0, "Sr": 0.01, "Ti": 0.0}, "lowest_empty_state_shares": {"O": 0.2, "Si": 0.02, "Hf": 0.0, "Sr": 0.01, "Ti": 0.77}, "threshold_shift_V": -0.183, "largest_force_left_eV_per_angstrom": 0.111, "dopants": {"Sr": {"effective_coordination_number": 5.43, "oxygen_bond_angstrom": 2.533, "share_of_its_oxygens_on_Si": 0.55, "share_of_its_oxygens_on_Hf": 0.62}, "Ti": {"effective_coordination_number": 4.07, "oxygen_bond_angstrom": 1.848, "share_of_its_oxygens_on_Si": 0.78, "share_of_its_oxygens_on_Hf": 0.22}}, "Si_O_Si_bridges": 39, "oxygens_on_one_Si": 18, "O_O_bonds": 0}, "structure_from_the_learned_potentials": {"cell_angstrom": [10.5, 10.5, 29.0], "elements": "O O Si O O Si O O O O Si Si O Si O O Si Si Si O Si O O O Si Si O O O O Si Si O O O O Si O O O O O Si O Si Si O Si O O O O Si O O O O O O O O Si O Si Si Si O O Si O O O O O Hf O O O O O O Hf Hf Hf Hf O Hf Hf O O O O O O O Hf O Hf O O O O O O Hf O Hf Hf O O Hf O Hf O O O O O Hf Hf Hf O O Hf O O O Hf O O O Hf Hf O O Hf O O O O Hf Hf O O Sr O O O O O Sr O Sr O Ti Sr O Sr O Sr O Ti", "tags": "100111001101111001110010100101000110100000010100001100010110011111110101211221212111122111112222212112211222112221221111111122221112212212112222111111111111111111", "positions_angstrom": [[8.757, 4.606, 11.745], [4.109, 6.675, 7.338], [1.584, 4.051, 7.861], [7.658, 8.595, 15.268], [6.678, 6.099, 11.327], [1.443, 4.01, 11.088], [2.352, 7.379, 5.585], [8.678, 5.124, 7.478], [4.187, 1.747, 10.115], [8.7, 3.31, 9.524], [1.629, 8.667, 6.305], [8.267, 6.15, 11.653], [10.471, 7.932, 14.869], [1.416, 9.186, 9.346], [5.162, 2.258, 12.507], [1.655, 8.47, 7.931], [7.398, 9.168, 8.394], [3.82, 8.303, 10.838], [6.788, 9.958, 15.438], [2.273, 2.818, 15.49], [3.836, 0.393, 6.163], [2.869, 3.189, 7.393], [4.427, 6.872, 10.32], [0.127, 3.354, 7.697], [5.827, 4.867, 15.625], [7.943, 5.652, 6.114], [7.91, 9.407, 5.294], [10.365, 9.217, 9.644], [6.96, 10.434, 7.474], [2.195, 8.258, 10.447], [5.672, 6.67, 7.758], [6.789, 10.482, 5.853], [5.194, 10.15, 5.613], [2.07, 0.174, 9.434], [3.89, 8.428, 12.41], [5.534, 3.272, 6.519], [9.147, 8.858, 10.67], [0.074, 8.82, 5.817], [6.182, 8.06, 8.453], [6.534, 6.389, 6.426], [7.602, 4.289, 5.242], [2.514, 9.981, 5.911], [3.943, 3.288, 6.164], [4.372, 9.597, 9.978], [9.007, 8.393, 6.02], [1.43, 7.455, 15.489], [3.984, 0.674, 7.768], [2.973, 6.073, 6.332], [8.116, 2.613, 7.145], [3.692, 1.853, 5.409], [0.148, 2.955, 11.319], [1.711, 4.254, 9.494], [9.042, 3.619, 7.993], [3.614, 4.779, 5.51], [7.008, 1.477, 5.209], [4.575, 4.33, 14.747], [8.846, 6.849, 5.467], [1.136, 5.298, 11.971], [8.764, 6.61, 13.144], [8.65, 8.45, 7.618], [5.913, 5.393, 8.726], [3.684, 0.438, 9.332], [9.56, 9.24, 12.125], [9.046, 3.146, 11.079], [4.237, 2.848, 11.306], [5.483, 5.641, 10.307], [8.971, 7.172, 10.614], [4.891, 4.24, 10.802], [7.038, 2.917, 5.979], [7.834, 9.503, 9.909], [1.665, 5.462, 7.083], [1.908, 5.963, 14.909], [0.438, 6.026, 23.785], [6.368, 0.108, 13.991], [2.817, 0.674, 19.614], [8.078, 7.767, 21.776], [5.358, 0.772, 21.971], [6.927, 5.83, 14.941], [8.122, 2.515, 23.731], [6.083, 4.544, 19.279], [0.432, 2.526, 23.79], [5.155, 2.754, 18.466], [2.39, 7.768, 19.638], [8.11, 2.492, 16.541], [5.213, 9.344, 18.322], [0.431, 9.529, 23.791], [6.83, 4.267, 23.358], [8.097, 7.94, 19.579], [1.633, 9.58, 19.286], [3.787, 7.826, 18.143], [7.035, 9.851, 19.049], [7.106, 2.216, 18.742], [8.078, 4.264, 21.773], [8.122, 9.512, 23.736], [5.357, 4.272, 21.968], [1.58, 7.777, 23.362], [0.108, 0.774, 21.974], [0.816, 2.233, 16.939], [2.828, 7.783, 21.775], [4.11, 2.434, 20.125], [7.387, 2.682, 14.51], [8.078, 0.764, 21.778], [5.357, 7.775, 21.97], [9.246, 2.575, 20.222], [4.912, 6.044, 18.503], [0.105, 7.776, 21.975], [4.242, 2.522, 22.257], [6.828, 7.767, 23.361], [6.311, 3.676, 16.667], [8.934, 4.189, 17.895], [1.578, 0.777, 23.365], [8.127, 6.011, 23.731], [9.493, 2.521, 22.259], [7.504, 0.584, 16.323], [5.681, 2.52, 23.785], [2.874, 9.528, 23.735], [1.594, 1.993, 18.841], [8.875, 5.972, 19.992], [8.021, 4.125, 19.644], [2.919, 4.562, 15.999], [10.234, 5.902, 17.81], [1.427, 0.486, 16.412], [4.171, 9.541, 20.106], [8.462, 0.81, 19.516], [2.829, 4.275, 21.772], [2.879, 6.027, 23.726], [2.876, 2.53, 23.734], [9.495, 6.021, 22.259], [3.826, 4.173, 17.866], [1.172, 4.436, 17.272], [0.989, 6.399, 19.437], [9.491, 9.524, 22.262], [6.827, 0.767, 23.362], [9.5, 1.267, 17.856], [5.685, 6.02, 23.782], [4.246, 6.024, 22.253], [3.768, 6.108, 20.119], [0.107, 4.272, 21.974], [4.342, 0.806, 18.081], [9.506, 5.768, 15.83], [1.583, 4.274, 23.36], [4.241, 9.524, 22.261], [5.68, 9.52, 23.789], [2.828, 0.781, 21.779], [1.99, 4.197, 19.645], [6.263, 7.475, 18.86], [8.126, 2.064, 11.841], [4.895, 6.011, 16.465], [1.171, 7.314, 17.079], [9.011, 7.57, 17.899], [10.334, 9.478, 17.171], [5.391, 9.475, 16.2], [3.299, 0.375, 15.115], [9.832, 2.698, 15.638], [6.819, 1.754, 13.156], [0.921, 7.741, 12.531], [2.555, 8.494, 14.998], [10.395, 4.334, 13.932], [9.336, 9.524, 20.092], [4.778, 7.54, 14.391], [2.703, 3.159, 11.736], [8.589, 6.994, 14.919]]}, "structure_after_r2SCAN": {"cell_angstrom": [10.5, 10.5, 29.0], "elements": "O O Si O O Si O O O O Si Si O Si O O Si Si Si O Si O O O Si Si O O O O Si Si O O O O Si O O O O O Si O Si Si O Si O O O O Si O O O O O O O O Si O Si Si Si O O Si O O O O O Hf O O O O O O Hf Hf Hf Hf O Hf Hf O O O O O O O Hf O Hf O O O O O O Hf O Hf Hf O O Hf O Hf O O O O O Hf Hf Hf O O Hf O O O Hf O O O Hf Hf O O Hf O O O O Hf Hf O O Sr O O O O O Sr O Sr O Ti Sr O Sr O Sr O Ti", "tags": "100111001101111001110010100101000110100000010100001100010110011111110101211221212111122111112222212112211222112221221111111122221112212212112222111111111111111111", "positions_angstrom": [[8.757, 4.694, 11.716], [4.109, 6.675, 7.338], [1.584, 4.051, 7.861], [7.612, 8.96, 15.383], [6.647, 6.133, 11.302], [1.411, 4.052, 11.087], [2.352, 7.379, 5.585], [8.678, 5.124, 7.478], [4.166, 1.734, 10.146], [8.685, 3.329, 9.528], [1.629, 8.667, 6.305], [8.229, 6.222, 11.631], [10.328, 8.304, 14.75], [1.388, 9.21, 9.323], [5.07, 2.376, 12.556], [1.655, 8.47, 7.931], [7.398, 9.168, 8.394], [3.768, 8.282, 10.8], [6.701, 10.304, 15.522], [2.112, 3.241, 15.637], [3.836, 0.393, 6.163], [2.869, 3.189, 7.393], [4.386, 6.864, 10.284], [0.127, 3.354, 7.697], [5.657, 5.337, 15.674], [7.943, 5.652, 6.114], [7.91, 9.407, 5.294], [10.342, 9.266, 9.629], [6.96, 10.434, 7.474], [2.152, 8.25, 10.402], [5.672, 6.67, 7.758], [6.789, 10.482, 5.853], [5.194, 10.15, 5.613], [2.056, 0.189, 9.426], [3.76, 8.384, 12.378], [5.534, 3.272, 6.519], [9.13, 8.903, 10.661], [0.074, 8.82, 5.817], [6.182, 8.06, 8.453], [6.534, 6.389, 6.426], [7.602, 4.289, 5.242], [2.514, 9.981, 5.911], [3.943, 3.288, 6.164], [4.343, 9.584, 9.974], [9.007, 8.393, 6.02], [1.264, 7.927, 15.481], [3.984, 0.674, 7.768], [2.973, 6.073, 6.332], [8.116, 2.613, 7.145], [3.692, 1.853, 5.409], [0.12, 3.006, 11.33], [1.695, 4.278, 9.492], [9.042, 3.619, 7.993], [3.614, 4.779, 5.51], [7.008, 1.477, 5.209], [4.386, 4.794, 14.835], [8.846, 6.849, 5.467], [1.119, 5.351, 11.969], [8.71, 6.679, 13.129], [8.65, 8.45, 7.618], [5.913, 5.393, 8.726], [3.672, 0.435, 9.331], [9.534, 9.29, 12.116], [9.027, 3.214, 11.089], [4.186, 2.884, 11.291], [5.458, 5.651, 10.29], [8.949, 7.222, 10.592], [4.863, 4.251, 10.773], [7.038, 2.917, 5.979], [7.814, 9.537, 9.904], [1.665, 5.462, 7.083], [1.765, 6.421, 14.945], [0.235, 6.569, 23.89], [6.304, 0.334, 14.033], [2.654, 1.188, 19.721], [7.875, 8.31, 21.881], [5.155, 1.315, 22.076], [6.747, 6.265, 14.923], [7.92, 3.058, 23.835], [5.918, 5.046, 19.336], [0.23, 3.069, 23.895], [4.989, 3.263, 18.556], [2.232, 8.298, 19.743], [7.924, 2.918, 16.609], [5.068, 9.842, 18.445], [0.228, 10.072, 23.896], [6.628, 4.81, 23.463], [7.956, 8.475, 19.675], [1.492, 10.111, 19.524], [3.618, 8.346, 18.228], [6.896, 10.368, 19.114], [6.938, 2.699, 18.777], [7.875, 4.808, 21.877], [7.92, 10.055, 23.841], [5.154, 4.815, 22.073], [1.377, 8.32, 23.467], [-0.095, 1.317, 22.079], [0.615, 2.694, 17.078], [2.625, 8.326, 21.88], [3.96, 2.959, 20.218], [7.22, 2.946, 14.56], [7.875, 1.307, 21.883], [5.154, 8.318, 22.075], [9.05, 3.107, 20.319], [4.757, 6.569, 18.59], [-0.097, 8.32, 22.08], [4.039, 3.066, 22.362], [6.626, 8.31, 23.466], [6.169, 4.133, 16.691], [8.782, 4.732, 17.992], [1.375, 1.32, 23.47], [7.924, 6.554, 23.836], [9.291, 3.064, 22.364], [7.51, 0.922, 16.342], [5.478, 3.063, 23.89], [2.671, 10.071, 23.84], [1.438, 2.515, 18.949], [8.702, 6.506, 20.108], [7.862, 4.665, 19.725], [2.732, 5.009, 16.082], [10.082, 6.445, 17.87], [1.147, 0.928, 16.534], [4.044, 10.085, 20.209], [8.31, 1.325, 19.618], [2.626, 4.818, 21.877], [2.676, 6.57, 23.831], [2.673, 3.073, 23.838], [9.293, 6.564, 22.364], [3.667, 4.682, 17.94], [1.006, 4.942, 17.348], [0.852, 6.918, 19.474], [9.289, 10.067, 22.367], [6.624, 1.31, 23.467], [9.321, 1.768, 17.945], [5.482, 6.564, 23.887], [4.043, 6.567, 22.358], [3.612, 6.642, 20.215], [-0.095, 4.815, 22.079], [4.167, 1.309, 18.136], [9.326, 6.225, 15.873], [1.38, 4.817, 23.465], [4.038, 10.067, 22.365], [5.478, 10.063, 23.893], [2.626, 1.324, 21.883], [1.856, 4.727, 19.72], [6.113, 7.988, 18.959], [8.082, 2.191, 11.908], [4.805, 6.5, 16.551], [0.919, 7.855, 17.051], [8.889, 8.123, 18.017], [9.788, 9.99, 16.723], [5.309, 9.913, 16.317], [3.103, 0.836, 15.378], [9.646, 3.184, 15.745], [6.742, 1.972, 13.2], [0.967, 7.804, 12.504], [2.405, 8.967, 15.021], [10.271, 4.656, 13.951], [9.149, 10.062, 20.237], [4.631, 8.006, 14.478], [2.66, 3.191, 11.721], [8.466, 7.337, 14.837]]}, "run_times": ["melt and quench of 2 cells with the learned potential PET-MAD, 64 runs (162 atoms): 2,042 to 5,028 s each on 4 vCPUs (AMD EPYC, Intel Xeon).", "r²SCAN relaxation, 128 runs (162 atoms): 118 to 1,230 s each on 16 vCPUs (AMD EPYC, Intel Xeon).", "HSE06 single point, 4 runs (162 atoms): 370 to 527 s each on 16 vCPUs (AMD EPYC)."]}